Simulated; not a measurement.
{"subject": "In₂O₃ with Cl on 2.08% of the O sites (9.5×10²⁰ cm⁻³)", "series": ["Dopants on 2.08% of the O sites of In₂O₃ (9.5×10²⁰ cm⁻³)", "Cl on O in In₂O₃"], "host": {"name": "In₂O₃", "space_group": "Ia-3", "conventional_vectors_ang": {"a": [0.0, 0.0, -10.157], "b": [0.0, 10.157, 0.0], "c": [10.157, 0.0, 0.0]}, "about": "Its lattice was relaxed beforehand in our DFT code, with r²SCAN.", "conduction_edge_at": "Γ", "valence_edge_at": "0.19 of the way from Γ to H"}, "cell": {"about": "One neutral dopant in a periodic cell with the undoped lattice, so the dopants form an ordered array, all of them substitutional, with no pairs, clusters or compensating defects. It doesn't show whether so much can be dissolved, or how much of it would be active in a real sample. In particular, one neutral dopant can't form a negative DX centre by taking another's electron.", "formula": "In32O47Cl", "nearest_dopants_apart_ang": 10.2, "vectors_ang": [[10.157, 0.0, 0.0], [0.0, 10.157, 0.0], [0.0, 0.0, 10.157]]}, "structure": {"method": "r²SCAN in VASP 6.6.1 (our patched build), on a k-mesh of 3×3×3, through Γ, with our own optimiser. PBEsol first relaxed 6 starts with no symmetry in a cell of 80 atoms: the dopant on its site, with its neighbours moved out or in, with a bond broken in either of two ways, and shaken. r²SCAN then relaxed the lowest few there, each with the symmetry that it nearly had, and the best once more with no symmetry and a bond stretched. A form with less symmetry is taken only if it's lower by about 0.03 eV. In r²SCAN, a dopant whose valence differs from the replaced atom's began with a moment, and unless one is given lost it, or was lower without it. A hybrid's own relaxation, which wasn't run, might trap a carrier that this leaves free.", "site": "O site, beside 4 In", "point_group": "1", "keeps_the_site's_symmetry": true, "dopant's_move_ang": 0.33, "bonds_ang": ["In 2.403", "In 2.495", "In 2.521", "In 2.648"], "the_replaced_atom's_bonds_ang": ["In 2.135", "In 2.183", "In 2.205", "In 2.228"], "atoms_near_the_dopant_ang": ["Cl 0.000 0.000 0.000", "In -0.941 1.031 1.956", "In -0.803 -1.880 -1.430", "In 1.969 0.622 -1.447", "In 1.471 -1.730 1.363", "O -1.816 2.040 0.227", "O 0.592 -0.715 -2.668", "O 0.611 -0.318 2.849", "O 2.885 -0.685 0.151", "O 0.633 -2.974 -0.252", "O 0.640 2.074 -2.211", "O -2.214 -0.388 -2.208", "O -2.166 -0.669 2.466", "O -2.126 -2.629 0.161", "O 2.870 2.085 -0.255", "O 0.518 2.496 2.499", "In -0.804 0.852 -3.418", "In -0.806 3.405 -1.188", "In -3.328 1.185 -1.189", "O 0.191 -3.092 2.516", "O -2.134 2.408 -2.597"]}, "lattice_strain": {"method": "r²SCAN in VASP 6.6.1 (our patched build): the doped cell's stress, less the undoped cell's and corrected for the plane waves' cutoff and the forces left on its atoms, over the host's stiffness. This is the strain that would free the cell, to first order, averaged over the dopant's orientations. It includes the free carriers' own effect. The bands below are at the undoped lattice, and the gap's further change is the undoped host's under this strain, in r²SCAN.", "known_error": "Against measured lattices, for 17 dopants in Si, Ge, diamond, GaAs, GaSb and two oxides, the median error in the strain over the dopants' density was 0.25 Å³, or 9%, with every sign right, which passed our check. In those oxides, Nb's in SrTiO₃ was 1% too large, and Sn's in In₂O₃ 37% too small. It has no layered host.", "mean_linear_strain_percent": 0.548, "linear_strain_over_the_dopants'_density_ang3": 5.74, "gap's_further_change_eV": -0.093}, "bands": {"method": "Each method is a self-consistent run in VASP 6.6.1 (our patched build) on the structure above, with a Gaussian smearing of 0.08 eV and no spin–orbit coupling. Our own script unfolds its orbitals by projecting them on the host's Bloch states. A doped cell's band edge is where most of the weight of the host's edge state has gone, so the dopant's own states may lie in the gap beyond it. Where the dopant splits degenerate states, an edge or valley is the mean of those that fold onto one k-point of the cell. Changes are from the same cell with no dopant, and an edge's own shift is against the mean potential at the cores of the host's atoms beyond the dopant's neighbours. A share on an atom is that of the weight within all the atoms' spheres. Carriers count as free where over half of their orbital (or 35%, if that gives a whole number of them) lies on the host's few states nearest the edge, or nearly all on its nearest dozen, and the edge itself holds some. Two filled orbitals that share one such state evenly count as one. The plane waves reach 430 eV, with the PAW files Cl_GW, In_d_GW and O_GW. The undoped host's Fermi surface for that many carriers comes from fine k-meshes of its primitive cell, in the same method, at 0 K, and gives the rigid bands' values. The unfolded band's shift and slope at one pair of k-points then give the values with the dopant, and those with the same carriers in a uniform background in its place. Those points lie away from the array's Bragg planes, on HSE06's surface for the nearest of 0.5, 1, 2 or 3 carriers in the cell. An ordered array also slows an orbital just by mixing in the host's states that it folds nearby, as a random alloy wouldn't. So the slope is divided by that which the same mixture of up to 14 of the nearest would have in the rigid bands. The Fermi level and the edges keep the array's repulsion between those states, except among nearly level ones, whose mean is taken. The optical mass is ne²/ε₀ωp², with ωp unscreened, so a measured plasma edge lies lower by about √ε∞. It has no enhancement by phonons. None of these functionals has the carriers' dynamical screening, which narrows a real doped crystal's gap, and only the hybrid has part of their exchange. The absorption edge is the lowest vertical transition that the carriers don't block, whether or not it's allowed, with no excitons or band tails. The band that holds no carriers is taken to shift as its edge does. The array folds host states near the conduction edge onto each other, and the dopant's self-consistent potential mixes them. The scattering potential is the root-mean-square matrix element between those that first become nearly level, about 1.21 eV from the edge and 0.62 Å⁻¹ apart, times the cell's volume. Where a second band is nearly level at the same wavevector, the mean includes the element with it too, which may be zero by symmetry. In the Born approximation the rate of scattering between them goes as its square. It isn't a mobility, and says nothing of scattering between other states. It's left out where the dopant mixes them strongly with further levels.", "known_error": "The masses missed our check against measured plasma energies: for 10 pairs of host and dopant, HSE06's median error was 32%, and the meta-GGAs' 19 to 34%. In HSE06, Mo in In₂O₃ got no mass, and counts as a miss. P in Ge was within 1%, Sn in In₂O₃ about 10% too light, C in GaAs 45% too heavy, and Nb in SrTiO₃ 65% too light. Two labs' masses for Al in ZnO themselves differ by a factor of 1.8. The rise of the absorption edge, or of the Fermi level over the valence edge, missed our check: for 10 donors in oxides and GaN, HSE06's was always above the measured one, by a median of 0.24 eV, or 82%, and the meta-GGAs' by 0.23 to 0.29 eV. It had the right order in 39 of the 41 pairs of one lab's samples that differ by over 0.05 eV. The gap's narrowing by carriers missed our check: for Si in β-Ga₂O₃ and Zn in GaAs, HSE06 gave only about 12% of that inferred from measurements, and the meta-GGAs about 5%. In our tests on F in ZnO and Al in Si, a cutoff of 620 eV with finer grids moved the meta-GGAs' change of gap, Fermi level and mass by at most 1%. For Al in 54 atoms of Si, a finer k-mesh moved HSE06's by 3%, 1% and under 1%. The array's shape matters. For 147 dopants in two shapes of cell, scaled to one concentration, r²SCAN's change of gap differed by a median of 0.012 eV (28% of it), and for one in ten by over 0.04 eV, or more than its own size. Between two shapes of cell, for 120 donors and acceptors in r²SCAN, the dopant's effect on the Fermi level differed by a median of 0.006 eV (2% of its depth), and for one in ten by over 0.04 eV (9%). Its effect on the mass differed by under 4% of the mass for nine in ten. ", "HSE06, a screened hybrid": {"k_mesh": "2×2×2, shifted off Γ", "spin": "It was run without spin.", "outcome": "Each dopant gives 1 free electron to the host's conduction band, or 9.5×10²⁰ cm⁻³.", "undoped_gap_eV": 2.587, "gap_change_eV": -0.072, "conduction_edge": {"shift_eV": -0.107, "weight_kept_percent": 99, "on_the_dopant_percent": 0.9}, "valence_edge": {"shift_eV": -0.035, "weight_kept_percent": 97, "on_the_dopant_percent": 0.7}, "free_electrons": {"with_the_dopant": {"fermi_level_above_the_conduction_edge_eV": 1.216, "fermi_level_above_the_valence_edge_eV": 3.731, "absorption_edge's_rise_eV": 1.155, "optical_mass_in_electron_masses": 0.37, "unscreened_plasma_energy_eV": 1.88}, "undoped_in_a_uniform_background": {"gap_change_eV": -0.108, "fermi_level_above_the_conduction_edge_eV": 1.23, "absorption_edge's_rise_eV": 1.133, "optical_mass_in_electron_masses": 0.367, "unscreened_plasma_energy_eV": 1.89}, "undoped_with_rigid_bands": {"fermi_level_above_the_conduction_edge_eV": 1.201, "absorption_edge's_rise_eV": 1.211, "optical_mass_in_electron_masses": 0.374, "unscreened_plasma_energy_eV": 1.88, "states_at_the_fermi_level_per_eV_cm3": 1.5e+21}}, "band_at_the_fermi_surface": {"slope_over_the_undoped_band's": 1.01, "with_only_the_seven_nearest_put_down_to_the_array": 1.01, "with_the_array's_own_slowing": 1.01, "weight_kept_percent": 98, "on_the_dopant_percent": 1.0, "mostly_in_its_shell": "s", "on_the_replaced_atom_when_undoped_percent": 1.0}, "scattering_potential_for_electrons_eV_ang3": 17.0}, "r²SCAN, a meta-GGA": {"k_mesh": "3×3×3, through Γ", "spin": "It was run without spin.", "outcome": "Each dopant gives 1 free electron to the host's conduction band, or 9.5×10²⁰ cm⁻³.", "undoped_gap_eV": 1.647, "gap_change_eV": 0.017, "conduction_edge": {"shift_eV": -0.016, "weight_kept_percent": 98, "on_the_dopant_percent": 0.8}, "valence_edge": {"shift_eV": -0.033, "weight_kept_percent": 97, "on_the_dopant_percent": 0.7}, "free_electrons": {"with_the_dopant": {"fermi_level_above_the_conduction_edge_eV": 1.197, "fermi_level_above_the_valence_edge_eV": 2.861, "absorption_edge's_rise_eV": 1.226, "optical_mass_in_electron_masses": 0.391, "unscreened_plasma_energy_eV": 1.83}, "undoped_in_a_uniform_background": {"gap_change_eV": -0.02, "fermi_level_above_the_conduction_edge_eV": 1.212, "absorption_edge's_rise_eV": 1.204, "optical_mass_in_electron_masses": 0.388, "unscreened_plasma_energy_eV": 1.84}, "undoped_with_rigid_bands": {"fermi_level_above_the_conduction_edge_eV": 1.207, "absorption_edge's_rise_eV": 1.219, "optical_mass_in_electron_masses": 0.389, "unscreened_plasma_energy_eV": 1.84, "states_at_the_fermi_level_per_eV_cm3": 1.6e+21}, "rigid_bands'_change_with_spin_orbit_coupling": {"fermi_level's_depth_eV": -0.001, "optical_mass_percent": 0}}, "band_at_the_fermi_surface": {"slope_over_the_undoped_band's": 0.99, "with_only_the_seven_nearest_put_down_to_the_array": 0.99, "with_the_array's_own_slowing": 0.99, "weight_kept_percent": 98, "on_the_dopant_percent": 0.9, "mostly_in_its_shell": "s", "on_the_replaced_atom_when_undoped_percent": 0.9}, "scattering_potential_for_electrons_eV_ang3": 16.0}, "TASK, a meta-GGA made for band gaps": {"k_mesh": "3×3×3, through Γ", "spin": "It was run without spin.", "outcome": "Each dopant gives 1 free electron to the host's conduction band, or 9.5×10²⁰ cm⁻³.", "undoped_gap_eV": 2.672, "gap_change_eV": -0.024, "conduction_edge": {"shift_eV": -0.058, "weight_kept_percent": 98, "on_the_dopant_percent": 0.9}, "valence_edge": {"shift_eV": -0.034, "weight_kept_percent": 97, "on_the_dopant_percent": 0.5}, "free_electrons": {"with_the_dopant": {"fermi_level_above_the_conduction_edge_eV": 1.106, "fermi_level_above_the_valence_edge_eV": 3.754, "absorption_edge's_rise_eV": 1.096, "optical_mass_in_electron_masses": 0.398, "unscreened_plasma_energy_eV": 1.82}, "undoped_in_a_uniform_background": {"gap_change_eV": -0.053, "fermi_level_above_the_conduction_edge_eV": 1.119, "absorption_edge's_rise_eV": 1.081, "optical_mass_in_electron_masses": 0.394, "unscreened_plasma_energy_eV": 1.83}, "undoped_with_rigid_bands": {"fermi_level_above_the_conduction_edge_eV": 1.11, "absorption_edge's_rise_eV": 1.124, "optical_mass_in_electron_masses": 0.396, "unscreened_plasma_energy_eV": 1.82, "states_at_the_fermi_level_per_eV_cm3": 1.6e+21}}, "band_at_the_fermi_surface": {"slope_over_the_undoped_band's": 1.0, "with_only_the_seven_nearest_put_down_to_the_array": 0.99, "with_the_array's_own_slowing": 0.99, "weight_kept_percent": 98, "on_the_dopant_percent": 0.9, "mostly_in_its_shell": "s", "on_the_replaced_atom_when_undoped_percent": 0.9}, "scattering_potential_for_electrons_eV_ang3": 19.0}, "LAK, a meta-GGA made for gaps and bonding": {"k_mesh": "3×3×3, through Γ", "spin": "It was run without spin.", "outcome": "Each dopant gives 1 free electron to the host's conduction band, or 9.5×10²⁰ cm⁻³.", "undoped_gap_eV": 1.913, "gap_change_eV": 0.033, "conduction_edge": {"shift_eV": -0.002, "weight_kept_percent": 98, "on_the_dopant_percent": 0.8}, "valence_edge": {"shift_eV": -0.035, "weight_kept_percent": 97, "on_the_dopant_percent": 0.6}, "free_electrons": {"with_the_dopant": {"fermi_level_above_the_conduction_edge_eV": 1.159, "fermi_level_above_the_valence_edge_eV": 3.106, "absorption_edge's_rise_eV": 1.202, "optical_mass_in_electron_masses": 0.395, "unscreened_plasma_energy_eV": 1.83}, "undoped_in_a_uniform_background": {"gap_change_eV": -0.006, "fermi_level_above_the_conduction_edge_eV": 1.174, "absorption_edge's_rise_eV": 1.178, "optical_mass_in_electron_masses": 0.391, "unscreened_plasma_energy_eV": 1.83}, "undoped_with_rigid_bands": {"fermi_level_above_the_conduction_edge_eV": 1.172, "absorption_edge's_rise_eV": 1.182, "optical_mass_in_electron_masses": 0.392, "unscreened_plasma_energy_eV": 1.83, "states_at_the_fermi_level_per_eV_cm3": 1.6e+21}}, "band_at_the_fermi_surface": {"slope_over_the_undoped_band's": 0.99, "with_only_the_seven_nearest_put_down_to_the_array": 0.99, "with_the_array's_own_slowing": 0.99, "weight_kept_percent": 98, "on_the_dopant_percent": 0.9, "mostly_in_its_shell": "s", "on_the_replaced_atom_when_undoped_percent": 0.9}, "scattering_potential_for_electrons_eV_ang3": 15.0}, "agreement": "The methods agree on the number of free carriers. At the undoped lattice the gap narrows in HSE06 and TASK, and widens in r²SCAN and LAK. Against the rigid bands', the optical mass changes by no more than 8% in HSE06, r²SCAN, TASK and LAK."}, "run_times": ["PBEsol relaxation of a doped cell in VASP, 6 runs (80 atoms): 436 to 720 s each on 8 vCPUs (AMD EPYC, Intel Xeon).", "r²SCAN relaxation of a doped cell in VASP, 3 runs (80 atoms): 1,758 to 8,212 s each on 32 vCPUs (AMD EPYC).", "r²SCAN bands of the doped cell in VASP (80 atoms): 1,746 s on 32 vCPUs (AMD EPYC).", "r²SCAN bands of the undoped cell in VASP (80 atoms): 659 s on 32 vCPUs (AMD EPYC).", "r²SCAN bands of the undoped cell with carriers in a uniform background in VASP (80 atoms): 745 s on 32 vCPUs (AMD EPYC).", "TASK bands of the doped cell in VASP (80 atoms): 10,773 s on 32 vCPUs (AMD EPYC).", "the undoped cell's bands in VASP, with no result: 1,878 s on 32 vCPUs (Intel Xeon).", "TASK bands of the undoped cell in VASP (80 atoms): 966 s on 32 vCPUs (AMD EPYC).", "TASK bands of the undoped cell with carriers in a uniform background in VASP (80 atoms): 1,816 s on 32 vCPUs (AMD EPYC).", "LAK bands of the doped cell in VASP (80 atoms): 1,738 s on 32 vCPUs (Intel Xeon).", "LAK bands of the undoped cell in VASP (80 atoms): 661 s on 32 vCPUs (Intel Xeon).", "LAK bands of the undoped cell with carriers in a uniform background in VASP (80 atoms): 913 s on 32 vCPUs (AMD EPYC).", "HSE06 bands of the doped cell in VASP (80 atoms): 13,970 s on 32 vCPUs (Intel Xeon).", "HSE06 bands of the undoped cell in VASP (80 atoms): 4,072 s on 32 vCPUs (AMD EPYC).", "HSE06 bands of the undoped cell with carriers in a uniform background in VASP (80 atoms): 5,181 s on 32 vCPUs (Intel Xeon).", "r²SCAN stress of the doped cell in VASP (80 atoms): 1,545 s on 32 vCPUs (Intel Xeon).", "r²SCAN stress of the undoped cell in VASP (80 atoms): 1,470 s on 16 vCPUs (AMD EPYC)."]}